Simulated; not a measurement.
{"formula": "Rb2Zn3BeF12", "space_group": "R-3m", "property": "band gap", "method": {"name": "HSE06, without phonons or spin–orbit coupling", "program": "dft", "known_error": "In our tests HSE06 and r²SCAN disagreed on which magnets are half-metals, as on Co₂MnSi and Co₂FeSi, and we have no test of one spin's gap against measurement."}, "notes": ["HSE06 exaggerates a metal's splitting of the spins, and can make a half-metal of one that really has no such gap, or no moments.", "The calculation keeps the crystal's symmetry, so it could miss a gap that needs orbitals or charges to order, or atoms to pair.", "The remaining notes are on the crystal's structure and ground state.", "Without a U, r²SCAN can turn an insulating oxide or halide with moments into a metal.", "r²SCAN can give a metal moments that are too large, or that the real one lacks, and can choose the wrong order."], "structure": {"cell": {"a": 7.159, "c": 16.577}, "sites": [["Rb", "6c", 0, 0, 0.365], ["Zn", "9d", 0.5, 0, 0.5], ["Be", "3a", 0, 0, 0], ["F", "18h", 0.1178, 0.8822, 0.9429], ["F", "18h", 0.1312, 0.8688, 0.1997]], "relaxed_in": "r²SCAN", "starting_structure": "a calculated one from the Alexandria database"}, "values": {"band_gap_eV": 0.0, "gap_of_one_spin_eV": 8.04, "sizes_of_the_largest_moments_within_atomic_spheres_μB": {"Zn": 0.2, "F": 0.15}}, "ground_state": {"method": "r²SCAN", "program": "dft", "energy_above_hull_meV_per_atom": 59, "band_gap_eV": 0.0, "magnetic_order": "ferromagnetic"}, "notes_on_the_results": {"notes": ["It is a half-metal in HSE06: the majority spin has a gap of 8.04 eV, with the Fermi level about 0.7 eV above the gap's lower edge.", "In r²SCAN it is a half-metal too.", "The remaining notes are on the crystal's structure and ground state.", "The ground state's Fermi level lies about 0.4 eV below a gap of about 6.0 eV, with 2 holes between them for every 18 atoms."]}, "run_times": {"this_property": ["HSE06 single point with band energies (18 atoms, 4×4×4 k-mesh, bands at 5 k-points, spin-polarised): 1.8 min on 16 vCPUs (Intel Xeon)."]}}